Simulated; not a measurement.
{"formula": "Sr(H2SO4)(HSO4)2", "space_group": "P-1", "property": "effective masses", "method": {"name": "r²SCAN+rVV10 without spin–orbit coupling or phonons, as the bare bands' conductivity masses, averaged over each edge's carriers at 300 K", "program": "The DFT code and BoltzTraP2 26.3.1", "known_error": "We have no test on bands as narrow as its holes', whose masses depend strongly on the functional, and whose real carriers often hop as small polarons, while in our tests the electrons' masses of 12 semiconductors were 8% off HSE06's."}, "notes": ["A carrier's mass is the harmonic mean over directions.", "The distance to the next band is the least at one k-point, among the states within 0.1 eV of the edge.", "A density-of-states mass gives the effective density of states at 300 K, and can lie under the conductivity mass where a band isn't parabolic.", "Values are capped at 50 mₑ. A heavier mass is only rough, and the interpolation's noise can make it far too light.", "Coordinates of k are in the reciprocal axes of the conventional cell.", "The remaining notes are on the crystal's structure and ground state.", "The gap in r²SCAN+rVV10 is typically 20 to 30% too narrow, by our tests."], "structure": {"cell": {"a": 5.993, "b": 8.373, "c": 9.951, "alpha": 81.84, "beta": 83.31, "gamma": 70.78}, "sites": [["Sr", "2i", 0.0015, 0.2613, 0.4431], ["H", "2i", 0.011, 0.9782, 0.8695], ["H", "2i", 0.2525, 0.5859, 0.122], ["H", "2i", 0.4449, 0.2195, 0.6653], ["H", "2i", 0.4994, 0.1539, 0.0773], ["S", "2i", 0.1241, 0.2227, 0.0595], ["S", "2i", 0.3412, 0.99, 0.6812], ["S", "2i", 0.3839, 0.5417, 0.3191], ["O", "2i", 0.0127, 0.7141, 0.057], ["O", "2i", 0.0436, 0.3142, 0.177], ["O", "2i", 0.151, 0.0318, 0.1018], ["O", "2i", 0.1609, 0.9704, 0.6034], ["O", "2i", 0.1797, 0.4975, 0.3903], ["O", "2i", 0.2892, 0.9496, 0.828], ["O", "2i", 0.2995, 0.1854, 0.6524], ["O", "2i", 0.3413, 0.7233, 0.3315], ["O", "2i", 0.3793, 0.2118, 0.0082], ["O", "2i", 0.3987, 0.5157, 0.167], ["O", "2i", 0.3906, 0.5683, 0.6363], ["O", "2i", 0.4166, 0.0994, 0.3609]], "relaxed_in": "r²SCAN+rVV10", "starting_structure": "a calculated one from the Materials Project"}, "values": {"electron_mass_mₑ": 0.56, "electron_masses_by_direction_mₑ": {"at 27° from a": 0.54, "at 21° from [11−1]": 0.55, "at 6° from [1−1−1]": 0.58}, "electron_mass_within_layers_mₑ": 0.55, "electron_density_of_states_mass_mₑ": 0.55, "effective_density_of_conduction_states_at_300_K_per_cm3": 1e+19, "conduction_bottom_at": "Γ", "distance_to_the_next_conduction_band_eV": 1.35, "hole_mass_mₑ": "over 50", "hole_masses_by_direction_mₑ": {"along b": 23, "at 7° from the normal to the bc plane": "over 50", "at 2° from the normal to the ab plane": "over 50"}, "hole_mass_within_layers_mₑ": 37, "hole_density_of_states_mass_mₑ": 18, "effective_density_of_valence_states_at_300_K_per_cm3": 1.9e+21, "valence_top_at": "zone-boundary point k = (0.5, 0.5, 0.5)", "distance_to_the_next_valence_band_eV": 0.05}, "ground_state": {"method": "r²SCAN+rVV10", "program": "dft", "energy_above_hull_meV_per_atom": 0, "magnetic_order": "none"}, "notes_on_the_results": {"notes": ["Holes, whose edge lies at the zone-boundary point k = (0.5, 0.5, 0.5): 23.1 mₑ along b, 90 at 7° from the normal to the bc plane and 670 at 2° from the normal to the ab plane, with a harmonic mean of 54. Within the layers the mass runs from 23.1 mₑ along b to 90 at 4° from the normal to the bc plane, with a harmonic mean of 36.8, or 31.6 with the heavier counted as 50. Their density-of-states mass, with all bands and valleys, is 17.8 mₑ. At the edge's own wavevector, the next band lies 0.06 eV lower. Among the states within 0.1 eV of the edge, that vertical distance falls to about 0.05 eV."]}, "run_times": {"this_property": ["r²SCAN+rVV10 single point with band energies, 6 runs (40 atoms, 24 k-points): from 7 s (bands at 1 k-point) to 45 s (bands at 320 k-points) on 16 vCPUs (AMD EPYC), summing to 2.7 min.", "BoltzTraP2, band interpolation and Boltzmann transport (40 atoms, 10 bands, 452 irreducible k-points): 6 s on 4 vCPUs (Intel Xeon).", "Together these used 44 vCPU-minutes."]}}